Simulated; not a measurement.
{"formula": "HfCoRu2B", "space_group": "P4/mmm", "property": "relaxed structure and formation energy", "method": {"name": "r²SCAN", "program": "dft", "known_error": "On magnetic metals in our tests, it missed measured formation enthalpies by 0.08 eV per atom and volumes by 2% on average. Its competing phases and elements may have used any of our builds. Put on one zero, their energies agreed within 0.13 meV per atom in nine of ten, but about one magnetic run in fifty ended in another state."}, "notes": ["A learned potential took the relaxation's first steps, and DFT finished it. No distortion of lower symmetry was looked for, except any that an order of spins or orbitals brings, so the crystal may be unstable against one.", "The values with spin–orbit coupling rest on a further run, with no atom moved and the spins started along c. All the others leave it out.", "The hull is built from a list of measured and predicted phases of these elements, in the same method. Most of those were relaxed by a learned potential and then loosely by DFT, which in a few left the potential's cell as it was.", "In our tests the cohesive energies of 22 transition metals missed by 0.4 eV per atom on average, and a compound carries its elements' errors in proportion.", "The states at the Fermi level are averaged over about 0.1 eV.", "Our list of phases has no other structure of this formula, so none was compared.", "r²SCAN puts the magnetic metals Cr, Fe and Co too low in energy beside many of their compounds, so one that has been made can seem unstable, most of all where that element is among its competing phases. In our tests, the formation energies of CoSb, Co₂P, Zr₂Co, HfCo₂, FeGe, FeSi and Cr₃Si lay about 0.1 to 0.2 eV per atom above measured ones, but those of Pt's alloys with Cr or Fe (CrPt₃, FePt, FePt₃ and Fe₃Pt) lay about as far below."], "caution": "Some of these results are doubtful; see the notes after them.", "structure": {"cell": {"a": 4.114, "c": 3.846}, "sites": [["Hf", "1a", 0, 0, 0], ["Co", "1c", 0.5, 0.5, 0], ["Ru", "2e", 0, 0.5, 0.5], ["B", "1d", 0.5, 0.5, 0.5]], "relaxed_in": "r²SCAN", "before_relaxation": {"source": "a calculated one from the Alexandria database", "space_group": "P4/mmm", "cell": {"a": 4.124, "c": 3.869}, "sites": [["Hf", "1a", 0, 0, 0], ["Co", "1c", 0.5, 0.5, 0], ["Ru", "2e", 0, 0.5, 0.5], ["B", "1d", 0.5, 0.5, 0.5]]}}, "values": {"formation_energy_eV_per_atom": -0.482, "energy_above_hull_meV_per_atom": 55, "cohesive_energy_eV_per_atom": 6.46, "band_gap_eV": 0.0, "states_at_fermi_level_per_eV_per_atom": 0.4, "unenhanced_sommerfeld_coefficient_mJ_per_K2_per_mol_of_atoms": 0.95, "density_g_per_cm3": 11.49, "volume_Å3_per_atom": 13.02, "magnetic_order": "antiferromagnetic", "kind_of_order_is_decided_in_this_method": true, "net_moment_μB_per_formula_unit": 0.0, "formation_energy_with_spin_orbit_eV_per_atom": -0.482, "band_gap_with_spin_orbit_eV": 0.0, "states_at_fermi_level_with_spin_orbit_per_eV_per_atom": 0.41, "dimensions_of_bonding": 3, "is_polar": false, "nearest_neighbours_Å": {"Co–B": 1.92, "Ru–B": 2.06, "Hf–Ru": 2.82}, "neighbours": {"Hf": "8 Ru at 2.82 Å and 4 Co at 2.91 Å [cuboctahedron]", "Co": "2 B at 1.92 Å (180° apart), 8 Ru at 2.82 Å and 4 Hf at 2.91 Å", "Ru": "2 B at 2.06 Å (180° apart), 4 Hf at 2.82 Å, 4 Co at 2.82 Å and 4 Ru at 2.91 Å", "B": "2 Co at 1.92 Å and 4 Ru at 2.06 Å [BCo₂Ru₄ octahedron]"}, "shortest_distances_of_other_pairs_Å": {"Hf–Hf": 3.85, "Co–Co": 3.85}, "lowest_mixture_of_other_formulas": [{"formula": "Hf3Ru5B2", "space_group": "P4/mbm", "share_of_atoms": 0.5, "formation_energy_eV_per_atom": -0.73, "structure_is_by_analogy": true}, {"formula": "Hf2Ru5B4", "space_group": "Pbam", "share_of_atoms": 0.275, "formation_energy_eV_per_atom": -0.624, "structure_is_by_analogy": true}, {"formula": "Co", "share_of_atoms": 0.2}, {"formula": "Ru", "share_of_atoms": 0.025}], "energy_above_that_mixture_meV_per_atom": 55}, "notes_on_the_results": {"notes": ["The formation energy is relative to hcp Hf, ferromagnetic fcc Co (lower in r²SCAN than its usual form), hcp Ru and α-rhombohedral B.", "Only some starts reach its moments, and DFT often gives such a metal moments that the real one lacks, so this one's may not be real."]}, "run_times": {"relaxation_and_ground_state": ["The learned potential PET-OMat, first guess at the structure, which DFT may not use (5 atoms): 10 s on 4 vCPUs (AMD EPYC).", "r²SCAN single point, 17 runs: from 3 s (5 atoms, 500 k-points, light settings) to 26 s (10 atoms, 648 k-points, spin-polarised) on 4 vCPUs, summing to 2.6 min.", "r²SCAN relaxation, 4 runs (5 atoms, 588 k-points, spin-polarised): from 18 s (5 steps) to 24 s (6 steps) on 4 vCPUs (AMD EPYC), summing to 82 s.", "r²SCAN relaxation (10 atoms, 300 k-points, spin-polarised, 6 steps): 14 s on 16 vCPUs (AMD EPYC).", "r²SCAN single point with band energies (10 atoms, 648 k-points, bands at 165 k-points, spin-polarised): 15 s on 16 vCPUs (AMD EPYC).", "r²SCAN single point with density of states (10 atoms, 200 k-points, 1,600-point k-mesh for the density of states, spin-polarised): 15 s on 16 vCPUs (AMD EPYC).", "r²SCAN+SOC single point with density of states (10 atoms, 200 k-points, 1,600-point k-mesh for the density of states): 38 s on 16 vCPUs (AMD EPYC).", "Together these used 38 vCPU-minutes."]}}